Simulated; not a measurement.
{"formula": "La2Zn2Ge", "space_group": "C2/m", "property": "orbital make-up of the electronic states", "method": {"name": "r²SCAN, with Löwdin's projections of the states", "program": "our DFT code", "known_error": "In our tests on 61 crystals, our DFT code and VASP agreed within 0.05 eV on a centre and 1 point on a share nine times in ten, but another choice of orbitals often changes a share by 10 to 60% of itself, and typically moves a centre by 0.1 eV, or by 0.3 for an early metal's d and 0.7 for a metal's p."}, "notes": ["Our DFT code projects the states on free atoms' orbitals, made orthogonal by Löwdin's method, and our own script averages over energy, so counts and shares are approximate.", "A shell's centre is the mean energy of the middle 80% of its filled states, over all its element's atoms, and its marks are the means around their 10% and 90% points. Its count includes its share of the bonds, so a formally empty shell has one too.", "In our tests against measurement (in arXiv:1505.05245 and arXiv:2007.11150), r²SCAN put the d states of Zn and Cd 1.6 to 3.2 eV too high.", "Energies are from the Fermi level, and states are counted down to −12 eV, or −17 for La 5d, Zn 3d, Ge 4s and Ge 4p. A shell may have gaps between its marks, so its centre is a mean and needn't be a level. Weight in a distant band can pull a mark far out, and the centre too.", "Densities of states are of both spins, and are converged to about 5%, except beside narrow peaks and in dips. Those at the Fermi level are averaged over about 0.1 eV, so beside a steep edge they take in its tail.", "The rest of the states lies in shells that aren't named, such as most elements' outer s, or in no orbital, as between the atoms. Most metals' empty p shells aren't projected on, so their neighbours' counts and shares take in part of that weight.", "The d shell of La is wide enough to take in part of the neighbours' states, so its weight in the filled states and at the Fermi level can be too high.", "The f shell of La is empty in the free atom, so its count is mixed in from other states, and its weight in the filled states and at the Fermi level depends much on the projection."], "caution": "The crystal's structure or ground state is in some doubt; see the notes after the results.", "values": {"filled_shells": {"La 5d": {"electrons_per_atom": 2.5, "centre_eV": -1.86, "lower_mark_eV": -6.1, "upper_mark_eV": -0.3}, "La 4f": {"electrons_per_atom": 0.2, "centre_eV": -1.4, "lower_mark_eV": -4.7, "upper_mark_eV": -0.3}, "Zn 3d": {"electrons_per_atom": 9.9, "centre_eV": -7.38, "lower_mark_eV": -7.7, "upper_mark_eV": -7.0}, "Ge 4s": {"electrons_per_atom": 1.5, "centre_eV": -8.56, "lower_mark_eV": -9.3, "upper_mark_eV": -4.6}, "Ge 4p": {"electrons_per_atom": 3.3, "centre_eV": -2.35, "lower_mark_eV": -5.1, "upper_mark_eV": -0.9}}, "states_at_the_fermi_level_per_eV_per_atom": 0.28, "mean_states_per_eV_per_atom_in_ranges_from_the_fermi_level": {"−1.5 to 0 eV": 0.58, "−0.3 to 0 eV": 0.44, "0 to 0.3 eV": 0.47, "0 to 1.5 eV": 0.7}, "shares_at_the_fermi_level_percent": {"La 5d": 67, "Ge 4p": 7, "La 4f": 7, "Ge 4s": 1, "Zn 3d": 1, "the rest": 17}, "states_at_the_fermi_level_per_eV_per_atom_of_its_element": {"La 5d": 0.47, "La 4f": 0.047, "Zn 3d": 0.005, "Ge 4s": 0.014, "Ge 4p": 0.097}}, "structure": {"cell": {"a": 11.277, "b": 4.542, "c": 10.187, "beta": 114.27}, "sites": [["La", "4i", 0.0894, 0, 0.3699], ["La", "4i", 0.1728, 0, 0.0447], ["Zn", "4i", 0.398, 0, 0.3685], ["Zn", "4i", 0.4809, 0, 0.8654], ["Ge", "4i", 0.235, 0, 0.707]], "relaxed_in": "r²SCAN", "starting_structure": "a calculated one from the Alexandria database"}, "ground_state": {"method": "r²SCAN", "program": "our DFT code", "energy_above_hull_meV_per_atom": 115, "magnetic_order": "none"}, "notes_on_the_results": {"notes": ["Within 1.5 eV of the Fermi level the density of states, per eV and atom and averaged over about 0.1 eV, is highest (1.33) at the upper end of that range. Within 1.5 eV of the Fermi level it is lowest (0.27) at −0.05 eV.", "The remaining notes are on the crystal's structure and ground state.", "Started from a learned potential's guess instead, DFT relaxes the crystal into another form, with space group C2/m and 25.27 Å³ per atom, which is 41 meV per atom lower, and which the energy above the hull doesn't count."]}, "run_times": {"this_property": ["Our DFT code, r²SCAN single point with density of states (10 atoms, 9×9×9 k-mesh, 16×16×16 k-mesh for the density of states): 3.1 min on 16 vCPUs (Intel Xeon)."]}}